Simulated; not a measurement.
{"formula": "Y2CoPdC", "space_group": "P4/mmm", "property": "magnetic moments under pressure", "method": {"name": "r²SCAN, from cells of slightly less and more volume with the shape and atoms relaxed, at 0 K", "program": "dft", "known_error": "In our tests of r²SCAN on three strongly magnetic metals, the net moment's fall with pressure was within 12% of the measured one in two of them, but three times too small in YFe₂, and in 29 crystals whose d ln m/d ln V was 1 or more, another meta-GGA found no magnetic order in half, and typically differed by a factor of two in the rest."}, "notes": ["The remaining notes are on the crystal's structure and ground state.", "r²SCAN puts the magnetic metals Cr, Fe and Co too low in energy beside many of their compounds, so one that has been made can seem unstable, most of all where that element is among its competing phases.", "r²SCAN can give a metal moments that are too large, or that the real one lacks, and can choose the wrong order."], "structure": {"cell": {"a": 4.965, "c": 3.597}, "sites": [["Y", "2e", 0, 0.5, 0.5], ["Co", "1a", 0, 0, 0], ["Pd", "1c", 0.5, 0.5, 0], ["C", "1b", 0, 0, 0.5]], "relaxed_in": "r²SCAN", "starting_structure": "a calculated one from the Open Quantum Materials Database"}, "values": {"log_moment_slope_with_log_volume": 2.38, "hydrostatic_bulk_modulus_GPa": 115}, "ground_state": {"method": "r²SCAN", "program": "dft", "energy_above_hull_meV_per_atom": 21, "magnetic_order": "antiferromagnetic"}, "notes_on_the_results": {"notes": ["With 2% less and more volume (steps of 0.02 in ln V), and the shape and atoms relaxed, in the same magnetic order, the pressure changes by +2.40 and −2.20 GPa, which is a bulk modulus of 115 GPa. Each 1% of volume changes a by 0.37% and c by 0.26%.", "The integral of the spin density's size, which is 0.29 μB per atom, changes by −4.85% when squeezed and by +4.66% when stretched, so d ln m/d ln V is 2.38."]}, "run_times": {"this_property": ["r²SCAN relaxation in a fixed cell, 5 runs (10 atoms, 490 k-points, spin-polarised, 1 step): 13 to 18 s each on 16 vCPUs (AMD EPYC), summing to 78 s."]}}